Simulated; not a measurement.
{"formula": "Bi2Ge3Te6", "space_group": "R3m", "property": "a calculation that gave no result", "of": {"calculation": "the study of a defect", "settings": {"put": "vacancy", "on": "Te", "light": true}}, "method": {"name": "the study of a defect, for the crystal as relaxed in r²SCAN+rVV10", "program": "dft"}, "notes": ["The remaining notes are on the crystal's structure and ground state.", "A real form can lie above another if it is made at high pressure or temperature. DFT can also misrank two forms, as r²SCAN puts rutile above anatase, and hcp Co above bcc."], "caution": "The crystal's structure or ground state is in some doubt; see the notes after the results.", "structure": {"cell": {"a": 4.242, "c": 64.66}, "sites": [["Bi", "3a", 0, 0, 0], ["Bi", "3a", 0, 0, 0.2679], ["Ge", "3a", 0, 0, 0.4504], ["Ge", "3a", 0, 0, 0.5398], ["Ge", "3a", 0, 0, 0.7281], ["Te", "3a", 0, 0, 0.0831], ["Te", "3a", 0, 0, 0.185], ["Te", "3a", 0, 0, 0.3615], ["Te", "3a", 0, 0, 0.6343], ["Te", "3a", 0, 0, 0.8051], ["Te", "3a", 0, 0, 0.9067]], "relaxed_in": "r²SCAN+rVV10", "starting_structure": "a calculated one from the Materials Project"}, "ground_state": {"method": "r²SCAN+rVV10", "program": "dft", "energy_above_hull_meV_per_atom": 58, "magnetic_order": "none"}, "notes_on_the_results": {"notes": ["The crystal has no gap in HSE06, so its defects have no levels.", "The remaining notes are on the crystal's structure and ground state.", "Another structure of this formula, one built by analogy with a form of Ge₃As₂Te₆, in space group R-3m, lies 15 meV per atom below the crystal.", "The ground state's bands, in r²SCAN+rVV10, touch or overlap only slightly, and that functional can close a real gap."]}, "run_times": {"this_calculation": ["r²SCAN single point, 2 runs (11 atoms): 6 s (49 k-points) and 34 s (361 k-points) on 4 vCPUs (AMD EPYC).", "r²SCAN single point with band energies, 2 runs (11 atoms, 169 k-points): 16 s (bands at 83 k-points) and 46 s (bands at 267 k-points) on 16 vCPUs (AMD EPYC).", "r²SCAN single point with band energies, 2 runs (11 atoms, 169 k-points): 23 s (bands at 17 k-points) and 23 s (bands at 15 k-points) on 4 vCPUs (AMD EPYC).", "HSE06 single point with band energies (11 atoms, 49 k-points, bands at 6 k-points): 2.8 min on 16 vCPUs (AMD EPYC).", "Together these used 66 vCPU-minutes."]}}